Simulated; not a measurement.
{"formula": "La4SiSb", "space_group": "C2/c", "property": "Mössbauer parameters", "of": {"nucleus": "121Sb"}, "method": {"name": "r²SCAN", "program": "dft", "known_error": "In our tests its isomer shifts missed 16 measured ones by 0.5 mm/s on average, and its quadrupole couplings missed 83 measured ones of various elements, three of them Sb's, by 10% in the median."}, "notes": ["The parameters are for atoms at rest. Velocities are for the γ ray of 37.13 keV. The coupling is eQVzz, for the ground level's tabulated quadrupole moment Q of −543 mb (Stone, IAEA, INDC(NDS)-0833, 2021).", "The hyperfine field rests on the calculated magnetic order, leaves out its orbital and dipolar parts, and isn't given as a value. At Sb in Pd₂MnSb it was 15% too large (Phys. Rev. C 13, OSTI 7362589).", "The isomer shift is against InSb, from the density at the nucleus by a straight line that is fitted to the measured shifts of 16 sites. In our tests that line put InSb itself at +0.47 mm/s, and not at zero. How well it ranks similar crystals hasn't been tested.", "Spin–orbit coupling is left out, which can move the gradients at and beside Sb. In our tests it moved some heavy elements' by next to nothing, and Bi's in Bi₂Se₃ by over half.", "The gradients are those of the magnetic state, whose order, uneven filling of the orbitals or slight distortion can give a site a gradient or an asymmetry that the structure's symmetry forbids."], "caution": "The crystal's structure or ground state is in some doubt; see the notes after the results.", "values": {"sites": {"Sb": {"isomer_shift_mm_per_s": 1.28, "quadrupole_coupling_mm_per_s": -2.74, "Vzz_1e21_V_per_m2": 6.24, "asymmetry": 0.4, "Vzz_axis": "at 83° to its shortest bond (to La)", "contact_hyperfine_field_T": null}}}, "structure": {"cell": {"a": 8.974, "b": 14.489, "c": 6.284, "beta": 112.33}, "sites": [["La", "8f", 0.1031, 0.1827, 0.0633], ["La", "8f", 0.2017, 0.4216, 0.3467], ["Si", "4e", 0, 0.9989, 0.25], ["Sb", "4e", 0, 0.6199, 0.25]], "relaxed_in": "r²SCAN", "starting_structure": "a calculated one from the Alexandria database"}, "ground_state": {"method": "r²SCAN", "program": "dft", "energy_above_hull_meV_per_atom": 93, "magnetic_order": "ferromagnetic", "kind_of_order_is_decided_in_this_method": false}, "notes_on_the_results": {"notes": ["At Sb the calculation gives a contact hyperfine field of −1.9 T, counted as positive along the crystal's net spin moment.", "By Löwdin's projections, Sb's valence shell holds 1.53 s and 3.74 p electrons, of which the p orbital along the axis of Vzz holds 1.25 electrons, and the two across it 1.24 each on average. These counts move charge from anions to cations, so they compare only between sites with like neighbours, and to about 0.03 electron. In our tests an imbalance of under 0.2 electron followed the gradient poorly. In a few test crystals an s electron was worth about −19 mm/s of shift, and a p electron +1.", "The remaining notes are on the crystal's structure and ground state.", "The magnetic order is undecided, since a rougher run with opposed spins, which are slight within the atomic spheres, ended near or below parallel spins and wasn't followed up. DFT often gives a metal weak moments that the real one lacks, so this one's may not be real."]}, "run_times": {"this_property": ["r²SCAN single point with electric field gradients, 2 runs (12 atoms, spin-polarised): 7.8 min (528 k-points) and 11 min (288 k-points) on 16 vCPUs.", "r²SCAN single point, 2 runs (12 atoms, 288 k-points, spin-polarised): 5.6 to 7.8 min each on 16 vCPUs (AMD EPYC).", "Together these used 8.6 vCPU-hours."]}}